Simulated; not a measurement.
{"formula": "La6Pd2Sn", "space_group": "Immm", "property": "electric field gradients and quadrupole couplings", "method": {"name": "r²SCAN", "program": "our DFT code", "known_error": "In our tests on 74 crystals, 83 quadrupole couplings of various elements lay typically 10% from the measured ones, and within 25% four times in five, though small ones can be far off."}, "notes": ["The gradients are for atoms at rest. Vzz is the tensor's principal value of largest size. A coupling is the size of eQVzz/h, for the isotope's tabulated quadrupole moment Q (Stone, IAEA, INDC(NDS)-0833, 2021). A site's number counts its element's sites in the structure's order.", "Spin–orbit coupling is left out, which can move the gradients at and beside Sn. In our tests it moved some heavy elements' by next to nothing, and Bi's in Bi₂Se₃ by over half."], "caution": "Some of these results are doubtful; see the notes after them.", "values": {"sites": {"La1": {"Vzz_1e21_V_per_m2": 10.4, "asymmetry": 0.66, "Vzz_axis": "along a", "isotope": "139La", "quadrupole_coupling_size_MHz": 51.8, "highest_NQR_line_MHz": 10.6}, "La2": {"Vzz_1e21_V_per_m2": -6.1, "asymmetry": 0.18, "Vzz_axis": "towards a neighbouring Pd", "isotope": "139La", "quadrupole_coupling_size_MHz": 30.4, "highest_NQR_line_MHz": 6.48}, "La3": {"Vzz_1e21_V_per_m2": -9.84, "asymmetry": 0.35, "Vzz_axis": "towards a neighbouring Pd", "isotope": "139La", "quadrupole_coupling_size_MHz": 49.0, "highest_NQR_line_MHz": 10.4}, "Pd1": {"Vzz_1e21_V_per_m2": 6.8, "asymmetry": 0.15, "isotope": "105Pd", "quadrupole_coupling_size_MHz": 108, "highest_NQR_line_MHz": 32.4}, "Pd2": {"Vzz_1e21_V_per_m2": -16.1, "asymmetry": 0.42, "isotope": "105Pd", "quadrupole_coupling_size_MHz": 257, "highest_NQR_line_MHz": 74.6}, "Sn1": {"Vzz_1e21_V_per_m2": -8.67, "asymmetry": 0.89}, "Sn2": {"Vzz_1e21_V_per_m2": -7.28, "asymmetry": 0.11}}}, "structure": {"cell": {"a": 9.597, "b": 10.763, "c": 10.977}, "sites": [["La", "8l", 0, 0.2998, 0.2247], ["La", "8m", 0.1985, 0, 0.1749], ["La", "8n", 0.2906, 0.3183, 0], ["Pd", "4g", 0, 0.1406, 0], ["Pd", "4i", 0, 0, 0.3707], ["Sn", "2b", 0, 0.5, 0.5], ["Sn", "2d", 0.5, 0, 0.5]], "relaxed_in": "r²SCAN", "starting_structure": "a calculated one from the Alexandria database"}, "ground_state": {"method": "r²SCAN", "program": "our DFT code", "energy_above_hull_meV_per_atom": 63, "magnetic_order": "none"}, "notes_on_the_results": {"notes": ["The gradient at Pd1 and Pd2 is what is left of large parts that cancel. In our repeats of gradients over 0.3 × 10²¹ V/m² that passed our other checks, our DFT code's and VASP's sizes differed by over a quarter at 3 of 36 sites of Pd and 12 of 55 of Pt.", "At Pd1, Pd2, Sn1 and Sn2, a coarser mesh of k-points may change the gradient by up to a quarter, or by 0.04 × 10²¹ V/m² where it is small.", "Where the asymmetry is near 1, Vzz's sign and axis say little."]}, "run_times": {"this_property": ["Our DFT code, r²SCAN single point with electric field gradients, 2 runs (18 atoms): 27 s (192 k-points) and 74 s (7×7×7 k-mesh) on 16 vCPUs (Intel Xeon)."]}}